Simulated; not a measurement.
{"formula": "As2O5", "space_group": "P2_12_12_1", "property": "relaxed structure and ground state", "method": {"name": "PBE0", "program": "dft", "in_general": "The crystal is relaxed with density functional theory in a plane-wave PAW code, using PBE0, a hybrid functional with a quarter of exact exchange, with spin. DFT starts from a learned potential's guess (PET-MAD or PET-OMat) where that lies near the starting structure, and from the starting structure too where the guess goes far. A few collinear magnetic orders are tried wherever a moment survives, and the relaxation keeps the starting symmetry unless such an order lowers it. All this is at 0 K, for perfectly ordered crystals, without zero-point energy, spin–orbit coupling, a Hubbard U or long-range dispersion forces. Here r²SCAN relaxes each crystal first and searches its magnetic orders. PBE0 then relaxes it again on a coarser k-mesh, and its energy is corrected to the usual mesh by the change that r²SCAN shows between the two. In HSE06, where we tested it, that leaves an error of about 2 meV per atom in an insulator, and up to 20 in a metal. Where both functionals give a crystal no moments and a gap of over 0.15 eV, and r²SCAN shows that the coarser mesh displaces its structure, that is corrected in the same way.", "caveats": ["PBE0 is meant for wide gaps. In our tests, those that it put under 5 eV were 0.5 eV too wide on average, though ZnO's and AgCl's were a little too narrow."]}, "structure": {"cell": {"a": 4.634, "b": 8.573, "c": 8.63}, "sites": [["As", "4a", 0.1224, 0.034, 0.2839], ["As", "4a", 0.1246, 0.6524, 0.9024], ["O", "4a", 0.0462, 0.0063, 0.4741], ["O", "4a", 0.1166, 0.3072, 0.5503], ["O", "4a", 0.1153, 0.0973, 0.7592], ["O", "4a", 0.152, 0.5141, 0.3403], ["O", "4a", 0.2058, 0.2244, 0.2555]], "relaxed_in": "PBE0", "starting_structure": "a measured one from the Crystallography Open Database", "before_relaxation": {"space_group": "P2_12_12_1", "cell": {"a": 4.626, "b": 8.45, "c": 8.646}, "sites": [["As", "4a", 0.116, 0.0326, 0.2836], ["As", "4a", 0.1216, 0.6525, 0.9015], ["O", "4a", 0.05, 0.0061, 0.4743], ["O", "4a", 0.0951, 0.3166, 0.5403], ["O", "4a", 0.1329, 0.1061, 0.7547], ["O", "4a", 0.1683, 0.5155, 0.3324], ["O", "4a", 0.2112, 0.2257, 0.251]]}}, "values": {"volume_Å3_per_atom": 12.25, "density_g_per_cm3": 4.45, "formation_energy_eV_per_atom": -1.127, "band_gap_eV": 4.48, "least_direct_gap_eV": 4.48, "magnetic_order": "none"}, "measured": ["Measured at an unlisted temperature: a = 4.626 Å, b = 8.450 Å and c = 8.646 Å (Jansen, Angewandte Chemie, 1977; COD 9012846). The relaxed volume is 1.4% larger. In the measured cell, the relaxed fractional coordinates put every atom within 0.16 Å of its measured place."], "notes_on_the_results": {"notes": ["Relaxed As₂O₅: space group P2_12_12_1, 28 atoms in the primitive cell, 12.25 Å³ per atom, 4.45 g/cm³", "Neighbours: As1 has 4 O (2 at 1.67 and 2 at 1.70 Å) [AsO₄ tetrahedron, angles 100 to 118°]. As2 has 6 O at 1.78 to 1.85 Å [AsO₆ octahedron, angles 83 to 96°]. O1, O2, O3, O4 and O5 have 2 As at 1.67 to 1.85 Å (124 to 137° apart).", "Formation energy: −1.127 eV per atom, from grey As (space group R-3m) and O₂ molecules.", "Magnetism: no moments.", "r²SCAN had relaxed the crystal to 12.24 Å³ per atom.", "Band gap (PBE0): 4.48 eV, direct, at Γ. On this structure r²SCAN's gap is 2.48 eV, and direct. PBE0 is meant for wide gaps. In our tests, those that it put under 5 eV were 0.5 eV too wide on average, though ZnO's and AgCl's were a little too narrow."]}, "run_times": {"this_calculation": ["r²SCAN single point, 3 runs (28 atoms): from 9 s (108 k-points) to 14 s (45 k-points, spin-polarised) on 16 vCPUs (AMD EPYC), summing to 35 s.", "r²SCAN single point (28 atoms, 16 k-points): 13 s on 4 vCPUs (AMD EPYC).", "r²SCAN relaxation (28 atoms, 45 k-points, 6 steps): 14 s on 16 vCPUs (AMD EPYC).", "PBE0 relaxation (28 atoms, 16 k-points, 7 steps): 4.3 min on 16 vCPUs (Intel Xeon).", "r²SCAN single point with band energies (28 atoms, 24 k-points, bands at 52 k-points): 29 s on 16 vCPUs (Intel Xeon).", "r²SCAN single point with band energies (28 atoms, 24 k-points, bands at 4 k-points): 22 s on 4 vCPUs (AMD EPYC).", "PBE0 single point (28 atoms, 45 k-points): 63 s on 16 vCPUs (Intel Xeon).", "Together these used 1.8 vCPU-hours."]}}